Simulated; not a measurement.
{"formula": "RbScGeS3", "space_group": "P2_1/m", "property": "orbital make-up of the electronic states", "method": {"name": "r²SCAN+rVV10, with Löwdin's projections of the states", "program": "our DFT code", "known_error": "In our tests on 61 crystals, our DFT code and VASP agreed within 0.05 eV on a centre and 1 point on a share nine times in ten, but another choice of orbitals often changes a share by 10 to 60% of itself, and typically moves a centre by 0.1 eV, or by 0.3 for an early metal's d and 0.7 for a metal's p."}, "notes": ["Our DFT code projects the states on free atoms' orbitals, made orthogonal by Löwdin's method, and our own script averages over energy, so counts and shares are approximate.", "A shell's centre is the mean energy of the middle 80% of its filled states, over all its element's atoms, and its marks are the means around their 10% and 90% points. Its count includes its share of the bonds, so a formally empty shell has one too.", "Energies are from the valence-band top, and states are counted down to −17 eV. A shell may have gaps between its marks, so its centre is a mean and needn't be a level. Weight in a distant band can pull a mark far out, and the centre too.", "The shares of the highest filled and the lowest empty state are means over any states that are degenerate with them. Those within 0.3 eV can differ, since a flatter band nearby can outweigh that state.", "The rest of the states lies in shells that aren't named, such as most elements' outer s, or in no orbital, as between the atoms. Most metals' empty p shells aren't projected on, so their neighbours' counts and shares take in part of that weight.", "The d shell of Sc is wide enough to take in part of the neighbours' states, so its weight in the filled states can be too high.", "These states are calculated without spin–orbit coupling, which would split Rb 4p.", "The remaining notes are on the crystal's structure and ground state.", "The gap in r²SCAN+rVV10 is typically 20 to 30% too narrow, by our tests."], "values": {"filled_shells": {"Rb 4p": {"electrons_per_atom": 6.0, "centre_eV": -11.37, "lower_mark_eV": -11.8, "upper_mark_eV": -11.2}, "Sc 3d": {"electrons_per_atom": 1.6, "centre_eV": null, "lower_mark_eV": null, "upper_mark_eV": -1.9}, "Ge 4s": {"electrons_per_atom": 1.6, "centre_eV": -7.58, "lower_mark_eV": -13.8, "upper_mark_eV": -1.0}, "Ge 4p": {"electrons_per_atom": 2.2, "centre_eV": null, "lower_mark_eV": null, "upper_mark_eV": -1.5}, "S 3p": {"electrons_per_atom": 4.8, "centre_eV": -2.88, "lower_mark_eV": -4.9, "upper_mark_eV": -1.5}}, "shares_within_0.3_eV_of_the_valence_band_top_percent": {"S 3p": 51, "Ge 4s": 27, "Ge 4p": 11, "Sc 3d": 5, "the rest": 6}, "shares_within_0.3_eV_of_the_conduction_band_bottom_percent": {"Sc 3d": 47, "Ge 4p": 21, "S 3p": 12, "Ge 4s": 6, "the rest": 15}, "shares_of_the_highest_filled_state_percent": {"S 3p": 55, "Ge 4s": 26, "Ge 4p": 10, "Sc 3d": 4, "the rest": 5}, "shares_of_the_lowest_empty_state_percent": {"Ge 4p": 40, "Sc 3d": 12, "S 3p": 11, "Ge 4s": 11, "the rest": 26}}, "structure": {"cell": {"a": 8.331, "b": 3.746, "c": 10.473, "beta": 111.63}, "sites": [["Rb", "2e", 0.2255, 0.25, 0.269], ["Sc", "2e", 0.6281, 0.25, 0.1514], ["Ge", "2e", 0.135, 0.25, 0.5617], ["S", "2e", 0.1336, 0.25, 0.7807], ["S", "2e", 0.5972, 0.25, 0.9018], ["S", "2e", 0.6626, 0.25, 0.4114]], "relaxed_in": "r²SCAN+rVV10", "starting_structure": "a calculated one from the Open Quantum Materials Database"}, "ground_state": {"method": "r²SCAN+rVV10", "program": "our DFT code", "energy_above_hull_meV_per_atom": 27, "magnetic_order": "none"}, "notes_on_the_results": {"notes": ["Part of Sc 3d lies far down, among the s bands, which pull its lower mark down to −10.1 eV, and can pull its centre too, which comes out at −3.35 eV, so neither is given as a value.", "Part of Ge 4p lies far down, among the s bands, which pull its lower mark down to −13.1 eV, and can pull its centre too, which comes out at −5.02 eV, so neither is given as a value.", "The highest energy at which Rb 4p holds most of the states is −11.12 eV, and the next band begins 2.35 eV above that."]}, "run_times": {"this_property": ["Our DFT code, r²SCAN+rVV10 single point with density of states (12 atoms, 84 k-points, 630-point k-mesh for the density of states): 33 s on 16 vCPUs (Intel Xeon)."]}}